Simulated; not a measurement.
{"formula": "Ca3LaMg8", "space_group": "R3m", "property": "relaxed structure and formation energy", "method": {"name": "r²SCAN", "program": "dft", "known_error": "On alloys and other crystals with few anions or none in our tests, it missed measured formation enthalpies by 0.05 eV per atom and volumes by 1.5% on average. Its competing phases and elements may have used one too. Put on one zero, their energies agreed within 0.13 meV per atom in nine of ten, but about one magnetic run in fifty ended in another state."}, "notes": ["A learned potential took the relaxation's first steps, and DFT finished it. No distortion of lower symmetry was looked for, except any that an order of spins or orbitals brings, so the crystal may be unstable against one.", "The hull is built from a list of measured and predicted phases of these elements, in the same method. Most of those were relaxed by a learned potential and then loosely by DFT, which in a few left the potential's cell as it was.", "The states at the Fermi level are averaged over about 0.1 eV.", "A label such as Ca1 counts that element's sites, in the structure's order.", "The formation energy is relative to fcc Ca, double hcp La and hcp Mg.", "Our list of phases has no other structure of this formula, so none was compared."], "values": {"formation_energy_eV_per_atom": -0.132, "energy_above_hull_meV_per_atom": 4, "cohesive_energy_eV_per_atom": 2.12, "band_gap_eV": 0.0, "states_at_fermi_level_per_eV_per_atom": 0.66, "unenhanced_sommerfeld_coefficient_mJ_per_K2_per_mol_of_atoms": 1.55, "density_g_per_cm3": 2.22, "volume_Å3_per_atom": 28.33, "magnetic_order": "none", "dimensions_of_bonding": 3, "is_polar": true, "nearest_neighbours_Å": {"Mg–Mg": 3.1, "La–Mg": 3.63, "Ca–Mg": 3.64}, "neighbours": {"Ca1": "12 Mg (9 at 3.64 and 3 at 3.65 Å), 3 La at 3.81 Å and 1 Ca at 3.82 Å", "Ca2": "12 Mg (6 at 3.64 and 6 at 3.65 Å) and 4 Ca (3 at 3.80 and 1 at 3.82 Å)", "Ca3": "12 Mg (3 at 3.64 and 9 at 3.65 Å), 1 La at 3.79 Å and 3 Ca at 3.80 Å", "La": "12 Mg (6 at 3.63, 3 at 3.65 and 3 at 3.66 Å) and 4 Ca (1 at 3.79 and 3 at 3.81 Å)", "Mg1": "6 Mg (3 at 3.10 and 3 at 3.12 Å), 3 Ca at 3.64 Å and 3 La at 3.65 Å [icosahedron]", "Mg2": "6 Mg (3 at 3.10 and 3 at 3.12 Å) and 6 Ca at 3.64 Å [icosahedron]", "Mg3": "6 Mg (3 at 3.10, 2 at 3.11 and 1 at 3.12 Å), 5 Ca (2 at 3.64 and 3 at 3.65 Å) and 1 La at 3.66 Å [icosahedron]", "Mg4": "6 Mg (3 at 3.10, 2 at 3.11 and 1 at 3.12 Å), 2 La at 3.63 Å and 4 Ca (1 at 3.64 and 3 at 3.65 Å) [icosahedron]"}, "lowest_mixture_of_other_formulas": [{"formula": "CaMg2", "space_group": "P6_3/mmc", "share_of_atoms": 0.75, "formation_energy_eV_per_atom": -0.131, "structure_is_from": "the Materials Project"}, {"formula": "LaMg2", "space_group": "Fd-3m", "share_of_atoms": 0.25, "formation_energy_eV_per_atom": -0.15, "structure_is_from": "the Materials Project"}], "energy_above_that_mixture_meV_per_atom": 4}, "structure": {"cell": {"a": 6.213, "c": 30.511}, "sites": [["Ca", "3a", 0, 0, 0], ["Ca", "3a", 0, 0, 0.1253], ["Ca", "3a", 0, 0, 0.4999], ["La", "3a", 0, 0, 0.6243], ["Mg", "3a", 0, 0, 0.3122], ["Mg", "3a", 0, 0, 0.8121], ["Mg", "9b", 0.167, 0.833, 0.3957], ["Mg", "9b", 0.1671, 0.8329, 0.8958]], "relaxed_in": "r²SCAN", "before_relaxation": {"source": "a calculated one from the Alexandria database", "space_group": "R3m", "cell": {"a": 6.219, "c": 30.425}, "sites": [["Ca", "3a", 0, 0, 0], ["Ca", "3a", 0, 0, 0.1255], ["Ca", "3a", 0, 0, 0.5002], ["La", "3a", 0, 0, 0.6246], ["Mg", "3a", 0, 0, 0.3125], ["Mg", "3a", 0, 0, 0.8125], ["Mg", "9b", 0.167, 0.833, 0.3959], ["Mg", "9b", 0.1671, 0.8329, 0.8961]]}}, "notes_on_the_results": {"notes": ["The relaxed crystal is itself among the listed phases, one from Alexandria.", "No moments survive from a start with parallel spins."]}, "run_times": {"relaxation_and_ground_state": ["The learned potential PET-MAD, first guess at the structure, which DFT may not use (12 atoms): 13 s on 4 vCPUs (AMD EPYC).", "r²SCAN single point, 4 runs (12 atoms): from 13 s (108 k-points, light settings) to 31 s (256 k-points) on 4 vCPUs (AMD EPYC), summing to 1.7 min.", "r²SCAN relaxation (12 atoms, 108 k-points, 4 steps): 14 s on 16 vCPUs (AMD EPYC).", "r²SCAN single point with band energies (12 atoms, 196 k-points, bands at 88 k-points): 19 s on 16 vCPUs (AMD EPYC).", "Together these used 16 vCPU-minutes."]}}